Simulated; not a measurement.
{"formula": "RbTl2Zn2F7", "space_group": "I4/mmm", "property": "lattice thermal conductivity", "of": {"temperature_K": 300}, "method": {"name": "the phonons' Boltzmann equation by relaxation times, with three-phonon and isotope scattering, and wave-like tunnelling between branches, on forces from r²SCAN", "program": "The DFT code and phono3py 4.13, with our own scripts for the force constants", "known_error": "In our tests near 300 K, some in PBEsol, crystals that were too anharmonic for this method or had imaginary modes came out at 0.3 to 4 times the measured value."}, "notes": ["The crystal is taken as perfectly ordered, and any mixing of its elements on one kind of site, as in a solid solution, would usually lower the conductivity, and greatly if their masses differ widely.", "An element's sites are numbered in the order in which the structure lists them.", "Wavevectors q are in the reciprocal axes of the conventional cell.", "The vibrations are calculated without spin–orbit coupling, which can shift them with such heavy atoms.", "The remaining notes are on the crystal's structure and ground state.", "Without spin–orbit coupling, the gap in r²SCAN of a halide of Tl or Pb is typically about 10% too narrow.", "With spin–orbit coupling a gap in r²SCAN is usually too narrow, so it needn't be nearer the real one than the gap without."], "caution": "Some of these results are doubtful; see the notes after them.", "structure": {"cell": {"a": 4.105, "c": 22.164}, "sites": [["Rb", "2a", 0, 0, 0], ["Tl", "4e", 0, 0, 0.1857], ["Zn", "4e", 0, 0, 0.4071], ["F", "2b", 0, 0, 0.5], ["F", "4e", 0, 0, 0.3174], ["F", "8g", 0, 0.5, 0.0926]], "relaxed_in": "r²SCAN", "starting_structure": "a calculated one, made by putting other elements into a structure from the Materials Project or the Crystallography Open Database and relaxing it with the learned potential PET-OMat"}, "values": {"conductivity_W_per_m_K": null}, "ground_state": {"method": "r²SCAN", "program": "dft", "energy_above_hull_meV_per_atom": 0, "magnetic_order": "none"}, "notes_on_the_results": {"notes": ["The conductivity isn't settled, since the fitted force constants give imaginary phonons, among them one of 12i cm⁻¹ at the zone-boundary point q = (0, 0, 1) (in the Brillouin zone of I4/mmm), moving the atoms mostly perpendicular to c, with 37% of its kinetic energy on F (18% on F3 and 15% on F2), 26% on Zn, 20% on Tl and 18% on Rb, so the crystal may be unstable at 0 K in this method, though the error from the fit or the k-points can be as large in a soft mode.", "With the imaginary modes simply left out, phono3py gives 1.1 W/(m K) at 300 K, as a mean over directions, with principal values from 0.52 to 1.5. That is by relaxation times and tunnelling, and without four-phonon scattering. It may be far off, and counts as no value. In our test in DFT, five real crystals with modes of up to 110i cm⁻¹ came out at 0.3 to 1.9 times their measured conductivities.", "Its harmonic spectrum, by frozen waves, leaves it unsettled whether any mode is imaginary. The lowest came out at 6i cm⁻¹ at the zone-boundary point q = (0, 0, 1)."]}, "run_times": {"this_property": ["Drawing of randomly displaced supercells: 1 s on 4 vCPUs (AMD EPYC).", "r²SCAN single point, 48 runs: from 7 s (48 atoms, 12 k-points) to 39 s (60 atoms, 10 k-points) on 16 vCPUs, summing to 12 min.", "r²SCAN single point, 32 runs: from 18 s (36 atoms, 6 k-points) to 48 s (36 atoms, 12 k-points) on 4 vCPUs (Intel Xeon), summing to 17 min.", "r²SCAN DFPT permittivity and Born charges with their ground state (12 atoms, 49 k-points, further k-points of its own for the field's response): 32 s on 4 vCPUs (Intel Xeon).", "phono3py, harmonic phonons, after a fit of force constants to given forces (12 atoms, 726 q-points): 38 s on 16 vCPUs (AMD EPYC).", "phono3py, phonon Boltzmann transport by relaxation times with three-phonon scattering, after a fit of force constants to given forces (12 atoms, 726 q-points): 2.3 min on 16 vCPUs (AMD EPYC).", "Together these used 5.2 vCPU-hours."]}}